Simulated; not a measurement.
{"property": "adsorption energy beyond DFT", "adsorbate": "TiCl4", "adsorbate_name": "titanium tetrachloride", "adsorbate_formula": "Cl4Ti", "surface": "bare Ta(110)", "series": ["Adsorption of the compounds MCl4 on bare Ta(110), changing the central atom M", "Adsorption of TiCl4 on the close-packed faces of bare metals, changing the metal"], "definition": "The energy of the slab with one adsorbate, less those of the relaxed clean slab and the free adsorbate, so that a negative one means binding. It has no zero-point, thermal or spin–orbit term.", "slab": "The slab was cut from the bulk crystal, with 4 atomic layers. The lowest 2 are held at the bulk's places. Its cell has 64 Ta, and one adsorbate on one side, which is 0.81 per nm².", "structures": "A value beyond DFT is from single points on r²SCAN+rVV10's lattice and structures, and not at its own minimum. The structure with the adsorbate is the lowest found in which it stays whole, from poses that learned potentials proposed. Its Ti is bonded to 4 Ta of the surface; 4 of its Cl are each bonded to 3 Ta of the surface.", "methods": {"RPA": "Exact exchange and the RPA's correlation on PBEsol's orbitals, with PAW, cutoffs of 570 eV for the orbitals and 200 eV for the response, and the DFT code's own corrections for that cutoff and for the mesh. It takes the whole slab, without spin, in a cell 22 Å high, with a shifted 2×2 mesh, and the free adsorbate in a box. The slab has Fermi–Dirac smearing of 0.1 eV.", "the functionals": "Plane-wave PAW DFT, with a dipole correction and Gaussian smearing of 0.2 eV, extrapolated to none. r²SCAN+rVV10 relaxed the slabs at a cutoff of 570 eV with a shifted 3×3 mesh. rev-vdW-DF2 and vdW-DF2 each relaxed the lowest structure and its references again, with no search of its own (so a looser form may be lower in it) and with the slab scaled to its own lattice, at 510 eV (570 for vdW-DF2). The free adsorbate is in a box, at Γ with 0.01 eV of smearing. The DFT code's cutoffs are the middle of a smooth edge, and its single points have its search for lower electronic states. The slab's runs have no spin, and that with the adsorbate was tested for a magnetic state."}, "known_errors": {"beyond DFT": "This sort of face and adsorbate is unchecked against measurements. Against 16 measured energies of NH₃ and small organic molecules on Cu, Ag, Au and Pt, RPA erred by 0.12 eV (18%) on average, and missed our marks for changes between like cases; r²SCAN+rVV10 erred by 0.22 eV (31%) in the same cases. In tests of convergence alone, a finer mesh or a higher response cutoff moved the RPA by 0.01 eV (1%) on average.", "the functionals": "Against 16 measured energies of NH₃ and small organic molecules on Cu, Ag, Au and Pt, r²SCAN+rVV10 failed our check. It missed them by 0.22 eV on average (31% of their mean), always binding too strongly, and changes between like cases by 0.22 eV (42%). The other methods' errors in the energies were 11% in rev-vdW-DF2, 34% in vdW-DF2 and 55% in RPBE (4 cases). None of those adsorbates had Cl or Ti. Against the RPA on its own structures, on Cu, Ru, Mo and TiN, r²SCAN+rVV10 bound molecules more strongly by 0.42 eV on average (44%, in 38 cases), and atoms and radicals by 0.45 eV (12%, in 17). rev-vdW-DF2 did so by 21% and 13%. In 70 random cases, two searches that were at least as thorough as this one differed by over 0.05 eV in five (by up to 1.2 eV, or about 50%), and in a sixth only one of them found a minimum with the molecule whole. So a lower structure is missed in a few per cent or more. In 25 cases, 1.3 to 2 times the area moved the energy by 0.02 eV on average (1%), and 0.19 at most. On ten metallic faces two more held layers moved CO's and O's energies by 0.06 eV on average (2%), and by 0.13 at most."}, "adsorption_energy_eV": {"RPA": -4.34, "r²SCAN+rVV10": -4.75, "rev-vdW-DF2": -3.93, "vdW-DF2": -2.17}, "agreement": "All the methods agree on the sign.", "structure": {"about": "In Å, from the slab's nearest atom, with z along the outward normal.", "cell_ang": [[11.41, 0.0, 0.0], [-3.803, 10.757, 0.0], [0.0, 0.0, 28.0]], "adsorbate": ["Ti 1.00 1.41 1.98", "Cl 1.49 -1.01 2.01", "Cl 3.44 1.76 2.01", "Cl -1.45 1.06 2.01", "Cl 0.51 3.83 2.01"], "nearest_atoms_of_the_slab": ["Ta 0.00 0.00 0.00", "Ta 1.99 2.82 0.00", "Ta 2.96 0.02 0.06", "Ta -0.97 2.80 0.06", "Ta 1.00 5.50 0.00", "Ta -2.86 0.04 0.00", "Ta 0.99 -2.68 0.00", "Ta 4.85 2.78 0.00", "Ta -3.83 2.79 -0.02", "Ta -1.92 5.50 -0.02", "Ta 5.82 0.03 -0.02", "Ta 3.91 -2.68 -0.02"]}, "run_times": ["the RPA on PBEsol's orbitals, in the DFT code, 2 runs (64 to 69 atoms): 235 to 245 s each on one H200.", "the RPA on PBEsol's orbitals, for the free adsorbate, in the DFT code (5 atoms): 21 s on one H200."]}